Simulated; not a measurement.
{"formula": "Fr4Sb2Se5", "space_group": "Cm", "property": "electric field gradients and quadrupole couplings", "method": {"name": "r²SCAN+rVV10", "program": "dft", "known_error": "In our tests on 74 crystals, 83 quadrupole couplings of various elements lay typically 10% from the measured ones, and within 25% four times in five, though small ones can be far off."}, "notes": ["The gradients are for atoms at rest. Vzz is the tensor's principal value of largest size. A coupling is the size of eQVzz/h, for the isotope's tabulated quadrupole moment Q (Stone, IAEA, INDC(NDS)-0833, 2021). A site's number counts its element's sites in the structure's order.", "Spin–orbit coupling is left out, which can move the gradients at and beside Sb. In our tests it moved some heavy elements' by next to nothing, and Bi's in Bi₂Se₃ by over half.", "The remaining notes are on the crystal's structure and ground state.", "Nearly all the compounds of Fr from which the hull is built are copies of like elements' compounds, so a missing competing phase is likelier than usual.", "The gap in r²SCAN+rVV10 is typically 20 to 30% too narrow, by our tests.", "With spin–orbit coupling a gap in r²SCAN+rVV10 is usually too narrow, so it needn't be nearer the real one than the gap without."], "values": {"sites": {"Fr1": {"Vzz_1e21_V_per_m2": 24.4, "asymmetry": 0.31}, "Fr2": {"Vzz_1e21_V_per_m2": 9.03, "asymmetry": 0.1}, "Fr3": {"Vzz_1e21_V_per_m2": 18.0, "asymmetry": 0.7}, "Fr4": {"Vzz_1e21_V_per_m2": -2.59, "asymmetry": 0.38}, "Sb1": {"Vzz_1e21_V_per_m2": -26.8, "asymmetry": 0.48, "Vzz_axis": "at 56° to its shortest bond (to Se)", "isotope": "121Sb", "quadrupole_coupling_size_MHz": 352, "highest_NQR_line_MHz": 101}, "Sb2": {"Vzz_1e21_V_per_m2": -26.0, "asymmetry": 0.54, "Vzz_axis": "at 57° to its shortest bond (to Se)", "isotope": "121Sb", "quadrupole_coupling_size_MHz": 341, "highest_NQR_line_MHz": 97.3}, "Se1": {"Vzz_1e21_V_per_m2": -31.7, "asymmetry": 0.65}, "Se2": {"Vzz_1e21_V_per_m2": 36.0, "asymmetry": 0.13}, "Se3": {"Vzz_1e21_V_per_m2": 35.4, "asymmetry": 0.18}}}, "structure": {"cell": {"a": 11.81, "b": 8.536, "c": 10.114, "beta": 106.37}, "sites": [["Fr", "2a", 0, 0, 0], ["Fr", "2a", 0.1127, 0, 0.5798], ["Fr", "2a", 0.3518, 0, 0.3437], ["Fr", "2a", 0.676, 0, 0.6293], ["Sb", "2a", 0.4435, 0, 0.8712], ["Sb", "2a", 0.7135, 0, 0.2505], ["Se", "2a", 0.6756, 0, 0.9819], ["Se", "4b", 0.0933, 0.2689, 0.2901], ["Se", "4b", 0.4209, 0.2231, 0.7006]], "relaxed_in": "r²SCAN+rVV10", "starting_structure": "a guess, made by putting other elements into another crystal's structure, with its cell estimated from like compounds, by learned potentials and a fit to DFT's volumes"}, "ground_state": {"method": "r²SCAN+rVV10", "program": "dft", "energy_above_hull_meV_per_atom": 33, "magnetic_order": "none"}, "notes_on_the_results": {"notes": ["By Löwdin's projections, Sb1's p orbital along the axis of Vzz holds 1.13 electrons, and the two across it 0.80 each on average; Sb2's p orbital along the axis of Vzz holds 1.14 electrons, and the two across it 0.81 each on average. These counts move charge from anions to cations, so they compare only between sites with like neighbours, and to about 0.03 electron. In our tests such counts followed large changes of a gradient, but not always those of about 10%.", "We haven't compared a gradient at Fr1, Fr2, Fr3 and Fr4 with measurement, so the known error doesn't cover it."]}, "run_times": {"this_property": ["r²SCAN+rVV10 single point with electric field gradients (11 atoms, 75 k-points): 27 s on 16 vCPUs (Intel Xeon).", "r²SCAN+rVV10 single point (11 atoms, 75 k-points): 32 s on 16 vCPUs (Intel Xeon).", "Together these used 16 vCPU-minutes."]}}